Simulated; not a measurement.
{"formula": "Rb4TeI7", "space_group": "C2/m", "property": "magnetic ground state among collinear orders", "method": {"name": "r²SCAN+rVV10", "program": "dft", "known_error": "On oxides and halides that come out as metals without a U in our tests, it told rightly whether a magnet has a net moment or is an antiferromagnet in 25 of 44, and gave moments to 32 of 38 that have no magnetic order. Its competing phases and elements may have used any of our builds. Put on one zero, their energies agreed within 0.13 meV per atom in nine of ten, but about one magnetic run in fifty ended in another state."}, "notes": ["The moments are spins alone, and a site's is that within a sphere whose radius is about 0.4 of its atom's shortest bond.", "A label such as I3 counts that element's sites, in the structure's order.", "The values with spin–orbit coupling rest on a further run, with no atom moved and the spins started along c. All the others leave it out.", "Without a U, r²SCAN+rVV10 can turn an insulating oxide or halide with moments into a metal.", "r²SCAN+rVV10 can give a metal moments that are too large, or that the real one lacks, and can choose the wrong order."], "caution": "Some of these results are doubtful; see the notes after them.", "values": {"magnetic_order": "antiferromagnetic", "kind_of_order_is_decided_in_this_method": false, "net_moment_μB_per_formula_unit": 0.0, "site_moments_μB": {"Te": [0.05, -0.05], "I3": [0.05, -0.05]}, "with_spin_orbit": {"sizes_of_spin_moments_μB": {"Te": 0.25}}, "without_it_on_the_same_k_points": {"sizes_of_spin_moments_μB": {"Te": 0.26}}, "list_of_orders": [{"order": "parallel spins", "energy_meV_per_magnetic_atom": 0}, {"order": "no moments", "energy_meV_per_magnetic_atom": 6.3}, {"order": "spins opposed in all of the Te–Te pairs at 9.75 Å and none at 11.06 Å (0.3 μB on Te)", "energy_meV_per_magnetic_atom": 22}, {"order": "the ground state's order (spins opposed in none of the Te–Te pairs at 9.75 Å and half at 11.06 Å)", "energy_meV_per_magnetic_atom": 22}]}, "structure": {"cell": {"a": 18.495, "b": 6.105, "c": 11.962, "beta": 121.45}, "sites": [["Rb", "4i", 0.2836, 0, 0.6855], ["Rb", "4i", 0.4536, 0, 0.2679], ["Te", "2a", 0, 0, 0], ["I", "2b", 0, 0.5, 0], ["I", "4i", 0.069, 0, 0.2857], ["I", "4i", 0.2407, 0, 0.979], ["I", "4i", 0.3395, 0, 0.4274]], "relaxed_in": "r²SCAN+rVV10", "starting_structure": "a calculated one from the Alexandria database"}, "ground_state": {"method": "r²SCAN+rVV10", "program": "dft", "energy_above_hull_meV_per_atom": 104}, "notes_on_the_results": {"notes": ["By their coarse meshes of k-points, the list's energies can be several meV off.", "The magnetic order is undecided, since the lowest states are too close to rank with confidence. The values are for one of them. Spins are parallel out to 9.74 Å, and opposed in half of the I3–Te pairs at 10.13 Å and in half of the I3–I3 pairs at 10.20 Å. The spins form (001) layers 10.2 Å apart, two up and two down.", "This is the lowest state found from seven collinear starts. The list's distances and energies, per magnetic atom, are from rougher runs with fewer k-points, on the structure to which parallel spins first relaxed. With the two compared states relaxed and with the full k-points, this state lies 2.2 meV per magnetic atom below the state without moments. The list leaves out further states, from +22 up. The atoms that count as magnetic here are all of the Te and 2/7 of the I."]}}